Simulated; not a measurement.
{"formula": "Fe2GaSi", "space_group": "Pm-3m", "property": "Bader charges", "method": {"name": "r²SCAN, with Bader's analysis of the density", "program": "our DFT code", "known_error": "In our tests on over 100 crystals, our DFT code's and VASP's mean charges of an element differed by 0.01 e in the median, and by about 0.3 e at most, in perchlorates, where our DFT code's match a calculation with all the electrons."}, "notes": ["Sites are numbered by element in the order of the structure's list, and are given only where an element's atoms differ by 0.05 e or more.", "A Bader charge is not an oxidation state: in a salt it's usually smaller, and in an alloy it also counts how the atoms share the space.", "Our own script averages the atoms' charges, and gives any maximum of the density on a bond between two like atoms of a non-metal or metalloid to those atoms.", "Electrons between the atoms, as in an electride, count as an atom's unless the density has a maximum there.", "The remaining notes are on the crystal's structure and ground state.", "r²SCAN puts the magnetic metals Cr, Fe and Co too low in energy beside many of their compounds, so one that has been made can seem unstable, most of all where that element is among its competing phases."], "caution": "The crystal's structure or ground state is in some doubt; see the notes after the results.", "values": {"mean_charges_e": {"Fe": -0.37, "Ga": 0.34, "Si": 0.4}, "charges_of_unlike_sites_e": {"Ga1": 0.26, "Ga2": 0.37, "Si1": 0.6, "Si2": 0.33}, "mean_basin_volumes_Å3": {"Fe": 11.2, "Ga": 10.8, "Si": 10.3}}, "structure": {"cell": {"a": 5.581}, "sites": [["Fe", "8g", 0.258, 0.258, 0.258], ["Ga", "1a", 0, 0, 0], ["Ga", "3d", 0.5, 0, 0], ["Si", "1b", 0.5, 0.5, 0.5], ["Si", "3c", 0, 0.5, 0.5]], "relaxed_in": "r²SCAN", "starting_structure": "a calculated one from the Open Quantum Materials Database"}, "ground_state": {"method": "r²SCAN", "program": "our DFT code", "energy_above_hull_meV_per_atom": 150, "magnetic_order": "ferromagnetic", "kind_of_order_is_decided_in_this_method": false}, "notes_on_the_results": {"notes": ["The remaining notes are on the crystal's structure and ground state.", "The magnetic order is undecided, since the lowest states are too close to rank with confidence. DFT often gives a metal weak moments that the real one lacks, so this one's may not be real."]}, "run_times": {"this_property": ["Our DFT code, r²SCAN single point with Bader charges (16 atoms, 686 k-points, spin-polarised): 36 s on 16 vCPUs (AMD EPYC)."]}}